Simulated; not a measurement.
{"formula": "Sb6O5F8", "space_group": "P1", "property": "band gap", "method": {"name": "HSE06, without phonons or spin–orbit coupling, but for the values that name the coupling", "program": "dft", "known_error": "In our tests on crystals other than halides to which it gave 4 to 6 eV, HSE06 missed 14 measured band gaps by 0.4 eV on average, nearly always too narrow, and 28 edges of absorption by as much, either way."}, "notes": ["The change that spin–orbit coupling makes to the gap is from HSE06 made self-consistent with it.", "Coordinates of k are in the reciprocal axes of the conventional cell."], "caution": "The crystal's structure or ground state is in some doubt; see the notes after the results.", "values": {"band_gap_eV": 4.33, "gap_type": "indirect", "valence_top_at": "Γ", "conduction_bottom_at": "zone-boundary point k = (0, 0.5, 0)", "least_direct_gap_eV": 4.39, "least_direct_gap_at": "Γ", "band_gap_with_spin_orbit_eV": 4.29, "least_direct_gap_with_spin_orbit_eV": 4.37}, "structure": {"cell": {"a": 4.159, "b": 5.947, "c": 13.111, "alpha": 83.32, "beta": 86.01, "gamma": 87.27}, "sites": [["Sb", "1a", 0, 0, 0], ["Sb", "1a", 0.0395, 1.0532, 0.2966], ["Sb", "1a", 0.4581, 0.4065, 0.8203], ["Sb", "1a", 0.5528, 0.3713, 0.142], ["Sb", "1a", 0.5599, 0.5384, 0.4972], ["Sb", "1a", 0.9662, 0.9947, 0.6958], ["O", "1a", 0.0618, 0.2623, 0.1582], ["O", "1a", 0.1014, 0.2141, 0.8782], ["O", "1a", 0.5921, 0.195, 0.722], ["O", "1a", 0.5546, 0.0978, 0.2433], ["O", "1a", 0.6017, 0.1884, 0.0221], ["F", "1a", 0.0708, 0.7775, 0.2305], ["F", "1a", 0.1358, 0.5195, 0.719], ["F", "1a", 0.0448, 0.5969, 0.4645], ["F", "1a", 0.5324, 0.8489, 0.4355], ["F", "1a", 0.6546, 0.8001, 0.6428], ["F", "1a", 0.588, 0.4421, 0.3608], ["F", "1a", 0.745, 0.8418, 0.9067], ["F", "1a", 1.0288, 0.1523, 0.5576]], "relaxed_in": "r²SCAN+rVV10", "starting_structure": "a calculated one from the Alexandria database"}, "ground_state": {"method": "r²SCAN+rVV10", "program": "dft", "energy_above_hull_meV_per_atom": 56, "band_gap_eV": 3.55, "band_gap_with_spin_orbit_eV": 3.52, "magnetic_order": "none"}, "notes_on_the_results": {"notes": ["The remaining notes are on the crystal's structure and ground state.", "The crystal's relaxation moved far from the starting structure.", "Started from a learned potential's guess instead, DFT relaxes the crystal into another form, with space group P1 and 16.87 Å³ per atom, which is 11 meV per atom lower.", "Another structure of this formula, one from the Materials Project in space group P2_1/c, lies 21 meV per atom below the crystal."]}, "run_times": {"this_property": ["HSE06 single point with band energies, 2 runs (19 atoms): 21 s (12 k-points, bands at 2 k-points) and 32 s (18 k-points, bands at 8 k-points) on 16 vCPUs (AMD EPYC).", "HSE06+SOC single point with band energies (19 atoms, 12 k-points, bands at 2 k-points): 98 s on 32 vCPUs (AMD EPYC).", "Together these used 66 vCPU-minutes."]}}